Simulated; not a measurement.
{"formula": "NiAu2GeO4", "space_group": "P2/m", "property": "magnetic ground state among collinear orders", "method": {"name": "r²SCAN+U (U = 2.4 eV on Ni)", "program": "dft", "known_error": "On oxides and halides with a U in our tests, it told rightly whether a magnet has a net moment or is an antiferromagnet in 158 of 184, missed measured ordered moments by 0.3 μB on average, and gave an order to 10 of 11 that really have none. Its competing phases and elements may have used one too. Put on one zero, their energies agreed within 0.13 meV per atom in nine of ten, but about one magnetic run in fifty ended in another state."}, "notes": ["The moments are spins alone, and a site's is that within a sphere whose radius is about 0.4 of its atom's shortest bond.", "A label such as O1 counts that element's sites, in the structure's order.", "The values with spin–orbit coupling rest on a further run, with no atom moved and the spins started along c. All the others leave it out.", "The ground state's two gaps alone don't show whether spin–orbit coupling has inverted the bands.", "In our tests on oxides of divalent Mn or Ni, the gap in r²SCAN with a U was mostly too narrow, by up to 1.8 eV."], "caution": "Some of these results are doubtful; see the notes after them.", "structure": {"cell": {"a": 5.226, "b": 2.977, "c": 6.428, "beta": 107.55}, "sites": [["Ni", "1a", 0, 0, 0], ["Au", "1f", 0, 0.5, 0.5], ["Au", "1g", 0.5, 0, 0.5], ["Ge", "1e", 0.5, 0.5, 0], ["O", "2m", 0.4096, 0, 0.161], ["O", "2n", 0.1369, 0.5, 0.8411]], "relaxed_in": "r²SCAN+U (U = 2.4 eV on Ni)", "starting_structure": "a calculated one, made by putting other elements into a structure from the Materials Project or the Crystallography Open Database and relaxing it with the learned potential PET-OMat"}, "values": {"magnetic_order": "antiferromagnetic", "kind_of_order_is_decided_in_this_method": true, "net_moment_μB_per_formula_unit": 0.0, "site_moments_μB": {"Ni": [1.68, -1.68], "O1": [0.04, -0.04], "O2": [0.08, -0.08]}, "with_spin_orbit": {"sizes_of_spin_moments_μB": {"Ni": 1.68}}, "without_it_on_the_same_k_points": {"sizes_of_spin_moments_μB": {"Ni": 1.68}}, "list_of_orders": [{"order": "the ground state's order (spins opposed in none of the Ni–Ni pairs at 2.98 Å, all at 5.23 Å and all at 6.43 Å)", "energy_meV_per_magnetic_atom": -4.7}, {"order": "spins opposed in none of the Ni–Ni pairs at 2.98 Å, all at 5.23 Å and none at 6.43 Å", "energy_meV_per_magnetic_atom": -4.5}, {"order": "spins opposed in half of the Ni–Ni pairs at 2.98 Å, all at 5.23 Å and all at 6.43 Å", "energy_meV_per_magnetic_atom": -0.9}, {"order": "spins opposed in half of the Ni–Ni pairs at 2.98 Å, none at 5.23 Å and none at 6.43 Å", "energy_meV_per_magnetic_atom": -0.7}, {"order": "parallel spins", "energy_meV_per_magnetic_atom": 0}, {"order": "spins opposed in all of the Ni–Ni pairs at 2.98 Å, none at 5.23 Å and none at 6.43 Å", "energy_meV_per_magnetic_atom": 0.6}]}, "ground_state": {"method": "r²SCAN+U", "program": "dft", "energy_above_hull_meV_per_atom": 22}, "notes_on_the_results": {"notes": ["By their coarse meshes of k-points, the list's energies can be several meV off.", "Spins are parallel out to 2.98 Å, and opposed in all of the Ni–Ni pairs at 5.23 Å and in none at 5.95 Å. The spins form alternating (1 0 −1) layers, 4.6 Å apart.", "This is the lowest state found from 13 collinear starts. The list's distances and energies, per Ni, are from rougher runs with fewer k-points, on the structure relaxed from parallel spins. With the full k-points, and relaxed only where that promised a gain, this state lies 4.7 meV per Ni below parallel spins. Relaxing this order promised next to no gain, so its structure is the one to which the parallel start relaxed. The list leaves out further states, from −0.1 up.", "The electrons with a U may settle in several states, and this is the lowest that a search found in this cell."]}}